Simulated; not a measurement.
{"formula": "RaNb2F11", "space_group": "Ibam", "property": "electric field gradients and quadrupole couplings", "method": {"name": "r²SCAN", "program": "dft", "known_error": "In our tests on 74 crystals, none a known magnet or with a U, 83 quadrupole couplings lay typically 10% from the measured ones, but small ones can be far off, and in four salts with nearly degenerate d orbitals Fe's Mössbauer splittings were mostly 1.6 to 3 times too large."}, "notes": ["The gradients are for atoms at rest. Vzz is the tensor's principal value of largest size. A coupling is the size of eQVzz/h, for the isotope's tabulated quadrupole moment Q (Stone, IAEA, INDC(NDS)-0833, 2021). A site's number counts its element's sites in the structure's order.", "We haven't compared a gradient at Ra with measurement, so the known error doesn't cover it.", "The gradients are those of the magnetic state, whose order, uneven filling of the orbitals or slight distortion can give a site a gradient or an asymmetry that the structure's symmetry forbids. Where it makes a site's atoms differ, the largest is given. An NQR line leaves out the hyperfine field of that order, which would split it.", "The values leave out spin–orbit coupling.", "The remaining notes are on the crystal's structure and ground state.", "Nearly all the compounds of Ra from which the hull is built are copies of like elements' compounds, so a missing competing phase is likelier than usual.", "Without a U, r²SCAN can turn an insulating oxide or halide with moments into a metal.", "r²SCAN can give a metal moments that are too large, or that the real one lacks, and can choose the wrong order."], "caution": "Some of these results are doubtful; see the notes after them.", "values": {"sites": {"Ra": {"Vzz_1e21_V_per_m2": -17.5, "asymmetry": 0.61}, "Nb": {"Vzz_1e21_V_per_m2": -10.4, "asymmetry": 0.86, "Vzz_axis": "along c", "isotope": "93Nb", "quadrupole_coupling_size_MHz": 80.8, "highest_NQR_line_MHz": 12.6}, "F1": {"Vzz_1e21_V_per_m2": 14.2, "asymmetry": 0.3}, "F2": {"Vzz_1e21_V_per_m2": 14.1, "asymmetry": 0.09}, "F3": {"Vzz_1e21_V_per_m2": 7.27, "asymmetry": 0.67}, "F4": {"Vzz_1e21_V_per_m2": 7.46, "asymmetry": 0.35}}}, "structure": {"cell": {"a": 7.699, "b": 10.184, "c": 12.564}, "sites": [["Ra", "4a", 0, 0, 0.25], ["Nb", "8j", 0.1279, 0.3214, 0], ["F", "4d", 0.5, 0, 0], ["F", "8j", 0.1388, 0.7159, 0], ["F", "16k", 0.0941, 0.1996, 0.1168], ["F", "16k", 0.2478, 0.0772, 0.3936]], "relaxed_in": "r²SCAN", "starting_structure": "a guess, made by putting other elements into another crystal's structure, with its cell estimated from like compounds, by learned potentials and a fit to DFT's volumes"}, "ground_state": {"method": "r²SCAN", "program": "dft", "energy_above_hull_meV_per_atom": 12, "magnetic_order": "ferromagnetic", "kind_of_order_is_decided_in_this_method": false}, "notes_on_the_results": {"notes": ["By Löwdin's projections, Nb's d orbitals hold 2.74 electrons, and dxy + dx²−y² − (dxz + dyz)/2 − dz² is −0.23, with z along the axis of Vzz. These counts move charge from anions to cations, so they compare only between sites with like neighbours, and to about 0.03 electron. A positive imbalance makes Vzz more positive, but uneven p orbitals, which aren't counted, often outweigh it.", "At Ra, F1, F2, F3 and F4, a coarser mesh of k-points may change the gradient by up to a quarter, or by 0.04 × 10²¹ V/m² where it is small.", "Where the asymmetry is near 1, Vzz's sign and axis say little.", "The remaining notes are on the crystal's structure and ground state.", "The magnetic order is undecided, since the lowest states are too close to rank with confidence."]}, "run_times": {"this_property": ["r²SCAN single point with electric field gradients, 2 runs (28 atoms, spin-polarised): 42 s (240 k-points) and 50 s (144 k-points) on 16 vCPUs.", "r²SCAN single point (28 atoms, 192 k-points, spin-polarised): 1.9 min on 16 vCPUs (Intel Xeon).", "Together these used 55 vCPU-minutes."]}}